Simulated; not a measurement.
{"formula": "CsRbPtTe2", "space_group": "Imm2", "property": "band gap", "method": {"name": "HSE06, without phonons or spin–orbit coupling, but for the values that name the coupling", "program": "dft", "known_error": "In our tests on nine compounds of Pd, Pt or Ir without moments, none an oxide, fluoride or chloride, HSE06 missed the measured gap by 0.3 eV on average, either way."}, "notes": ["HSE06's band edges were sought on its k-mesh, at points where the ground state's bands lie at or near their edges, and where its own levels pointed to a narrower gap. So a place that symmetry doesn't fix is usually taken from those bands, and is only rough.", "The change that spin–orbit coupling makes to the gap is from HSE06 made self-consistent with it.", "Coordinates of k are in the reciprocal axes of the conventional cell."], "values": {"band_gap_eV": 1.71, "gap_type": "indirect", "valence_top_at": "Γ", "conduction_bottom_at": "near k = (0.26, 0.54, 0.01)", "least_direct_gap_eV": 2.35, "least_direct_gap_at": "near k = (0.23, 0.5, 0.07)", "band_gap_with_spin_orbit_eV": 1.64, "least_direct_gap_with_spin_orbit_eV": 2.19}, "structure": {"cell": {"a": 4.017, "b": 8.224, "c": 10.917}, "sites": [["Cs", "2a", 0, 0, 0], ["Rb", "2a", 0, 0, 0.4021], ["Pt", "2b", 0, 0.5, 0.1982], ["Te", "4d", 0, 0.2112, 0.698]], "relaxed_in": "r²SCAN+rVV10", "starting_structure": "a calculated one from the Open Quantum Materials Database"}, "ground_state": {"method": "r²SCAN+rVV10", "program": "dft", "energy_above_hull_meV_per_atom": 7, "band_gap_eV": 1.14, "band_gap_with_spin_orbit_eV": 1.09, "magnetic_order": "none"}, "run_times": {"this_property": ["HSE06 single point with band energies, 2 runs (5 atoms): 7 s (24 k-points, bands at 2 k-points) and 49 s (128 k-points, bands at 4 k-points) on 16 vCPUs.", "HSE06+SOC single point with band energies (5 atoms, 24 k-points, bands at 2 k-points): 93 s on 16 vCPUs (Intel Xeon).", "Together these used 40 vCPU-minutes."]}}